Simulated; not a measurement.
{"formula": "Gd2ZnTiO6", "space_group": "P2_1/c", "property": "dielectric response", "method": {"name": "r²SCAN finite displacements for the vibrations and the Born charges, by forces and Berry phases, and HSE06 perturbation theory for the electronic permittivity, at 0 K, in its magnetic order", "program": "dft", "known_error": "In our tests of this method on magnetic insulators in which HSE06 gave a value, most of them with a U, the electronic permittivity was typically 5% from the measured one (12 crystals, whose mean errors reached 10%), and the static one typically 7% (15, many measured at room temperature, whose mean errors reached 21%)."}, "notes": ["Perturbation theory here doesn't take r²SCAN with spin, so the electronic permittivity is HSE06's, on the same structure.", "The indices and the reflectance, at normal incidence, hold well below the gap and above the vibrations, and the polarisability is by Clausius and Mossotti's relation. A single permittivity is a mean over directions, and the single index and the reflectance follow from the mean electronic permittivity. The principal indices are listed lowest first, and the birefringence is their spread.", "Tensors have x along a and y in the plane of a and b, and a Born tensor is that of the atom at its site's listed position, with a row for each direction of the field. An element's sites are numbered in the structure's order.", "The listed frequencies are harmonic, at Γ and transverse, with each degenerate set given once. Stability away from Γ wasn't calculated.", "The remaining notes are on the crystal's structure and ground state.", "In a wide-gap oxide of Ti, V, Nb, Ta, Mo or W, the gap in r²SCAN is typically 0 to 15% below the measured edge of absorption, by our tests.", "r²SCAN can choose the wrong magnetic order, or give one to a crystal that really has none."], "structure": {"cell": {"a": 5.356, "b": 5.66, "c": 9.328, "beta": 124.57}, "sites": [["Gd", "4e", 0.2311, 0.0666, 0.7484], ["Zn", "2a", 0, 0, 0], ["Ti", "2d", 0.5, 0, 0.5], ["O", "4e", 0.1508, 0.1862, 0.4472], ["O", "4e", 0.2581, 0.7074, 0.4414], ["O", "4e", 0.3662, 0.0382, 0.2576]], "relaxed_in": "r²SCAN", "starting_structure": "a calculated one from the Materials Project"}, "values": {"static_permittivity": 31.3, "electronic_permittivity": 4.61, "ionic_permittivity": 26.7, "refractive_index": 2.15, "principal_refractive_indices": [2.12, 2.161, 2.162], "birefringence": 0.042, "reflectance_below_the_gap": 0.133, "electronic_polarisability_Å3_per_formula_unit": 15.2, "static_permittivity_tensor": [[32.9, 0, -0.1], [0, 30.7, 0], [-0.1, 0, 30.2]], "electronic_permittivity_tensor": [[4.65, 0, 0.06], [0, 4.68, 0], [0.06, 0, 4.52]], "born_charges_e": [{"site": "Gd", "mean": 4.0, "tensor": [[4.16, 0.27, 0.17], [0.15, 4.1, 0.07], [-0.09, 0.29, 3.75]]}, {"site": "Zn", "mean": 2.69, "tensor": [[2.62, 0.19, -0.22], [-0.11, 2.79, 0.05], [0.21, 0.09, 2.66]]}, {"site": "Ti", "mean": 5.5, "tensor": [[5.5, 0.17, 0.03], [0.33, 5.56, -0.23], [0.26, -0.05, 5.45]]}, {"site": "O1", "mean": -2.68, "tensor": [[-3.12, 0.45, -0.19], [0.45, -2.64, 0.12], [-0.26, 0.02, -2.27]]}, {"site": "O2", "mean": -2.71, "tensor": [[-2.47, -0.51, -0.34], [-0.51, -3.42, -0.5], [-0.33, -0.48, -2.26]]}, {"site": "O3", "mean": -2.71, "tensor": [[-2.64, 0.35, 0.45], [0.41, -2.21, 0.24], [0.44, 0.25, -3.28]]}], "infrared_active_frequencies_cm-1": [79, 91, 100, 132, 141, 153, 155, 161, 176, 191, 199, 209, 216, 257, 259, 299, 317, 324, 330, 344, 354, 361, 377, 389, 423, 456, 479, 498, 505, 515, 517, 539, 571], "permittivity_that_each_adds": [0.04, 0.03, 0.41, 0.08, 0.34, 0.08, 3.71, 0.42, 0.12, 6.47, 1.92, 2.47, 3.73, 0.14, 0.47, 0.04, 0.53, 0.39, 0.4, 1.33, 0.8, 0.15, 0.79, 0.8, 0.45, 0.02, 0.06, 0.01, 0.05, 0.04, 0.23, 0.14, 0.01], "other_optical_frequencies_cm-1": [106, 109, 124, 133, 145, 159, 237, 245, 280, 295, 307, 340, 392, 399, 410, 431, 440, 469, 478, 483, 539, 608, 674, 689], "highest_polar_longitudinal_frequency_cm-1": 691}, "ground_state": {"method": "r²SCAN", "program": "dft", "energy_above_hull_meV_per_atom": 18, "magnetic_order": "antiferromagnetic"}, "notes_on_the_results": {"notes": ["Of the 26.7 that the ions add to the mean permittivity, 6.47 comes from the vibration at 191 cm⁻¹ (kinetic energy 58% O and 34% Zn), 3.73 from that at 216 cm⁻¹ (67% O, 13% Ti and 11% Gd) and 3.71 from that at 155 cm⁻¹ (54% O, 25% Gd and 11% Zn). The lowest vibration that adds 0.1 or more is at 100 cm⁻¹ (79% Gd), and adds 0.41. The polar vibrations' mean frequency, weighted by what each adds and taken over inverse squares, is 201 cm⁻¹.", "The lowest optical vibration's kinetic energy is 81% Gd, and the highest one's 100% O.", "The structure's symmetry forbids piezoelectricity.", "For comparison, the crystal was relaxed again and calculated wholly in PBEsol. Its volume there is 1.5% smaller. Its gap on the k-mesh is then 3.00 eV. That gives a mean electronic permittivity of 5.68 and a static one of 33.9, with the lowest vibration at 76 cm⁻¹. That relaxation, and any run in PBEsol with phonons or Berry phases, count in this record's times, but not in its values."]}, "run_times": {"this_property": ["r²SCAN finite-difference Γ-point phonons with their ground state (20 atoms, 36 k-points, spin-polarised): 17 min on 16 vCPUs (Intel Xeon).", "r²SCAN single point with Berry-phase polarisation, 31 runs (20 atoms, 60 k-points, spin-polarised): 11 to 36 s each on 16 vCPUs, summing to 12 min.", "HSE06 single point (20 atoms, 12 k-points, spin-polarised): 18 s on 16 vCPUs (AMD EPYC).", "HSE06 DFPT permittivity and Born charges with their ground state (20 atoms, 12 k-points, further k-points of its own for the field's response, spin-polarised): 10 min on 16 vCPUs (Intel Xeon).", "PBEsol single point (20 atoms, 36 k-points, spin-polarised): 16 s on 4 vCPUs (Intel Xeon 6975P-C).", "PBEsol single point (20 atoms, 168 k-points, spin-polarised): 31 s on 16 vCPUs (AMD EPYC).", "PBEsol relaxation (20 atoms, 36 k-points, spin-polarised, 6 steps): 19 s on 16 vCPUs (AMD EPYC).", "PBEsol single point with band energies (20 atoms, 168 k-points, bands at 97 k-points, spin-polarised): 48 s on 16 vCPUs (AMD EPYC).", "PBEsol single point with band energies (20 atoms, 168 k-points, bands at 56 k-points, spin-polarised): 1.8 min on 4 vCPUs (Intel Xeon Platinum 8488C).", "PBEsol DFPT Γ-point phonons, permittivity and Born charges with their ground state (20 atoms, 72 k-points, further k-points of its own for the field's response, spin-polarised): 4.8 min on 16 vCPUs (Intel Xeon).", "Together these used 12 vCPU-hours."]}}